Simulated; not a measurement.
{"formula": "BaBiAlSe4", "space_group": "P2_1/m", "property": "effective masses", "method": {"name": "r²SCAN+rVV10 without spin–orbit coupling or phonons, as the bare bands' conductivity masses, averaged over each edge's carriers at 300 K", "program": "The DFT code and BoltzTraP2 26.3.1", "known_error": "Without spin–orbit coupling, masses in compounds of Tl, Pb, Bi, Po or At can be far off, and in our tests on two lead chalcogenides were about four times the measured ones or more."}, "notes": ["A carrier's mass is the harmonic mean over directions.", "The distance to the next band is the least at one k-point, among the states within 0.1 eV of the edge.", "Spin–orbit coupling on its heavy atoms can change the masses markedly.", "Coordinates of k are in the reciprocal axes of the conventional cell.", "The remaining notes are on the crystal's structure and ground state.", "Without spin–orbit coupling, the gap in r²SCAN+rVV10 of a compound of Pb, Bi or Po can be far wider than the real one, as it is in PbTe and Bi₂Te₃.", "With spin–orbit coupling a gap in r²SCAN+rVV10 is usually too narrow, so it needn't be nearer the real one than the gap without."], "caution": "Some of these results are doubtful; see the notes after them.", "values": {"electron_mass_mₑ": 0.77, "electron_masses_by_direction_mₑ": {"along b": 0.41, "normal to the ab plane": 1.1, "along a": 1.8}, "electron_density_of_states_mass_mₑ": 1.9, "effective_density_of_conduction_states_at_300_K_per_cm3": 6.6e+19, "conduction_bottom_at": "near k = (0, 0.34, 0.5)", "distance_to_the_next_conduction_band_eV": 0.13, "hole_mass_mₑ": 0.89, "hole_masses_by_direction_mₑ": {"along b": 0.38, "at 2° from the normal to the ab plane": 2.1, "at 2° from a": 4.1}, "hole_density_of_states_mass_mₑ": 1.9, "effective_density_of_valence_states_at_300_K_per_cm3": 6.4e+19, "valence_top_at": "Γ", "distance_to_the_next_valence_band_eV": 0.1}, "structure": {"cell": {"a": 6.877, "b": 7.056, "c": 8.725, "beta": 107.96}, "sites": [["Ba", "2e", 0.2444, 0.25, 0.4411], ["Bi", "2e", 0.2685, 0.25, 0.9635], ["Al", "2e", 0.726, 0.25, 0.8174], ["Se", "2e", 0.9239, 0.25, 0.6409], ["Se", "2e", 0.9371, 0.25, 0.0878], ["Se", "4f", 0.5052, 0.0086, 0.2297]], "relaxed_in": "r²SCAN+rVV10", "starting_structure": "a calculated one from the Alexandria database"}, "ground_state": {"method": "r²SCAN+rVV10", "program": "dft", "energy_above_hull_meV_per_atom": 75, "magnetic_order": "none"}, "notes_on_the_results": {"notes": ["HSE06 puts the valence top at zone-boundary point k = (0.5, 0, −0.5), so the holes' masses may differ from these."]}, "run_times": {"this_property": ["r²SCAN+rVV10 single point with band energies, 6 runs (14 atoms, 24 k-points): from 10 s (bands at 42 k-points) to 33 s (bands at 320 k-points) on 16 vCPUs (AMD EPYC), summing to 2.3 min.", "BoltzTraP2, band interpolation and Boltzmann transport (14 atoms, 5 bands, 800 irreducible k-points): 19 s on 4 vCPUs (AMD EPYC).", "Together these used 38 vCPU-minutes."]}}